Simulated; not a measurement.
{"formula": "Ca4InGa", "space_group": "C2/c", "property": "magnetic moments under pressure", "method": {"name": "r²SCAN, from cells of slightly less and more volume with the shape and atoms relaxed, at 0 K", "program": "dft", "known_error": "In our tests of r²SCAN on three strongly magnetic metals, the net moment's fall with pressure was within 12% of the measured one in two of them, but three times too small in YFe₂, and in 29 crystals whose d ln m/d ln V was 1 or more, another meta-GGA found no magnetic order in half, and typically differed by a factor of two in the rest."}, "caution": "Some of these results are doubtful; see the notes after them.", "values": {"log_moment_slope_with_log_volume": 1.85, "hydrostatic_bulk_modulus_GPa": 25.8}, "structure": {"cell": {"a": 9.4, "b": 14.309, "c": 6.044, "beta": 110.21}, "sites": [["Ca", "8f", 0.1187, 0.1743, 0.0636], ["Ca", "8f", 0.1999, 0.4287, 0.345], ["In", "4e", 0, 0.6338, 0.25], ["Ga", "4e", 0, 0.0028, 0.25]], "relaxed_in": "r²SCAN", "starting_structure": "a calculated one from the Alexandria database"}, "ground_state": {"method": "r²SCAN", "program": "dft", "energy_above_hull_meV_per_atom": 58, "magnetic_order": "ferromagnetic", "kind_of_order_is_decided_in_this_method": false}, "notes_on_the_results": {"notes": ["With 2% less and more volume (steps of 0.02 in ln V), and the shape and atoms relaxed, in the same magnetic order, the pressure changes by +0.55 and −0.48 GPa, which is a bulk modulus of 25.8 GPa. Each 1% of volume changes a by 0.41%, b by 0.32% and c by 0.44%, and the angles too.", "The integral of the spin density's size, which is 0.14 μB per atom, changes by −4.12% when squeezed and by +3.29% when stretched, so d ln m/d ln V is 1.85. The net moment changes by −0.004 and +0.001 μB per formula unit.", "Its elastic constants didn't settle whether the structure is mechanically stable, and these results are for it with its symmetry kept.", "The remaining notes are on the crystal's structure and ground state.", "The magnetic order is undecided, since the lowest states are too close to rank with confidence. DFT often gives a metal weak moments that the real one lacks, so this one's may not be real."]}, "run_times": {"this_property": ["r²SCAN relaxation in a fixed cell, 9 runs (12 atoms, 288 k-points, spin-polarised): from 1.8 min (1 step) to 4.6 min (2 steps) on 16 vCPUs (Intel Xeon), summing to 30 min."]}}